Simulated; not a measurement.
{"formula": "Mg4Pt15Sn", "space_group": "P4/mmm", "property": "optical response and colour of a metal", "method": {"name": "r²SCAN", "program": "dft", "known_error": "In our tests on 21 metals, its reflectance near 633 nm missed the measured one by 4 percentage points in the median, but by 19 to 28 in copper, TiN and AuAl₂, and in an earlier test by 38 in VN."}, "notes": ["The spectrum is that of independent particles, without local fields or spin–orbit coupling. The free electrons' damping isn't calculated, but taken as 0.1 eV. The transitions between bands are smeared by 0.1 eV, and their lifetimes, which would smooth peaks and dips, are left out.", "A reflectance is a flat surface's at normal incidence, and the colour is that of its mirror reflection in daylight. They and ε are means over polarisations. The film is free-standing and has that mean ε, and the sunlight is AM1.5G. The sphere is far smaller than the wavelength, and a value for a range is a mean over photon energy. The dip is the lowest clear local minimum from 390 to 750 nm, and its place is only rough.", "The lowest plasmon is taken as the first energy at which ε₁ rises through zero with an ε₂ under 2, or under 5 if that zero is sharp. The strongest peak of energy loss can lie far higher. Over 8 eV ε₁ often grazes zero, so the plasmon can be many eV wide, and another zero could have counted. Its energy hasn't been tested against measurement."], "structure": {"cell": {"a": 3.945, "c": 19.762}, "sites": [["Mg", "2g", 0, 0, 0.2037], ["Mg", "2g", 0, 0, 0.4009], ["Pt", "1c", 0.5, 0.5, 0], ["Pt", "2e", 0, 0.5, 0.5], ["Pt", "2h", 0.5, 0.5, 0.2032], ["Pt", "2h", 0.5, 0.5, 0.401], ["Pt", "4i", 0, 0.5, 0.1047], ["Pt", "4i", 0, 0.5, 0.3022], ["Sn", "1a", 0, 0, 0]], "relaxed_in": "r²SCAN", "starting_structure": "a guess, made by putting other elements into another crystal's structure, and relaxing or resizing it with learned potentials"}, "values": {"unscreened_plasma_energy_of_free_electrons_eV": 4.42, "least_unscreened_plasma_energy_over_polarisations_eV": 3.34, "polarisation_of_plasmon_and_onset": "across c", "lowest_plasmon_eV": 19.65, "interband_onset_eV": null, "reflectance_percent": {"450 nm": 65, "550 nm": 64, "633 nm": 64, "650 nm": 64}, "permittivity_at_633_nm": {"ε1": -6.3, "ε2": 30}, "dip_in_reflectance": {"wavelength_nm": 720, "reflectance_percent": 61}, "interband_ε2": {"0.5 eV": 74, "0.75 eV": 45, "1 eV": 37, "1.25 eV": 33, "1.5 eV": 32, "2 eV": 28, "3 eV": 13, "5 eV": 6.1}, "plasmonic_quality_−ε1/ε2_at_633_nm": 0.21, "colour_CIELAB": {"L*": 84, "a*": -2, "b*": 0, "C*": 2}, "sunlight_absorbed_by_an_opaque_piece_percent": 34, "daylight_through_a_10_nm_film_percent": 15, "width_of_hyperbolic_range_eV": 0.0, "absorption_of_a_small_sphere_in_water_um2_per_um3": {"400 to 700 nm": 12, "700 to 1350 nm": 4.2}, "mean_interband_ε2_from_800_to_2500_nm": 41}, "ground_state": {"method": "r²SCAN", "program": "dft", "energy_above_hull_meV_per_atom": 2, "magnetic_order": "none"}, "notes_on_the_results": {"notes": ["The free electrons' plasma energy is 4.42 eV (4.9 across c and 3.3 along c). The plasmon is given for light polarised across c, where the crystal conducts best. That polarisation's ε₁ first rises through zero at 6.92 eV, but with an ε₂ of 4.5 that is too damped to count as a plasmon. With such a loss a zero counts only if its width is under a fifth of its energy, and this one's width is more than that energy. The lowest zero that is sharp, or has little loss, is the plasmon at 19.65 eV.", "For light polarised across c, the ε₂ of the transitions between bands is already over 1 at 0.3 eV, the lowest energy that is looked at, so no onset is given. A clear window, in which it stays under 1 just above the plasmon, is looked for only where the plasmon lies under 5 eV.", "The absorption of a small sphere of it in water has no strong, clear peak between 0.5 and 5 eV, but rises to 82 μm² per μm³ by 5 eV. The sphere's plasmon needs ε₁ near −3.5 and a small ε₂.", "From 7.26 eV to 7.73 eV, ε₁ is negative for one polarisation and positive for another, and that is the widest of several such stretches. But to count as hyperbolic it has to be larger in size than ε₂ in both, and no such range is 0.05 eV wide. Within that stretch it comes nearest at 7.44 eV, where ε is −0.12 + 4.5i across c and 0.16 + 4.5i along c."]}, "run_times": {"this_property": ["r²SCAN single point with independent-particle optics (20 atoms, 256 k-points, 128-point k-mesh for the optics, 334 bands, k·p interpolation between the k-points): 7.3 min on 4 vCPUs (Intel Xeon)."]}}